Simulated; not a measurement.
{"formula": "NbNiZn", "space_group": "P-62m", "property": "Bader charges", "method": {"name": "r²SCAN, with Bader's analysis of the density", "program": "our DFT code", "known_error": "In our tests on over 100 crystals, our DFT code's and VASP's mean charges of an element differed by 0.01 e in the median, and by about 0.3 e at most, in perchlorates, where our DFT code's match a calculation with all the electrons."}, "notes": ["Sites are numbered by element in the order of the structure's list, and are given only where an element's atoms differ by 0.05 e or more.", "A Bader charge is not an oxidation state: in a salt it's usually smaller, and in an alloy it also counts how the atoms share the space.", "Our own script averages the atoms' charges, and gives any maximum of the density on a bond between two like atoms of a non-metal or metalloid to those atoms.", "Electrons between the atoms, as in an electride, count as an atom's unless the density has a maximum there."], "structure": {"cell": {"a": 7.209, "c": 2.748}, "sites": [["Nb", "3f", 0.376, 0, 0], ["Ni", "1a", 0, 0, 0], ["Ni", "2d", "1/3", "2/3", 0.5], ["Zn", "3g", 0.712, 0, 0.5]], "relaxed_in": "r²SCAN", "starting_structure": "a calculated one from the Alexandria database"}, "values": {"mean_charges_e": {"Nb": 0.93, "Ni": -0.72, "Zn": -0.2}, "charges_of_unlike_sites_e": {"Ni1": -0.55, "Ni2": -0.81}, "mean_basin_volumes_Å3": {"Nb": 14.3, "Ni": 13.8, "Zn": 13.2}}, "ground_state": {"method": "r²SCAN", "program": "our DFT code", "energy_above_hull_meV_per_atom": 30, "magnetic_order": "none"}, "run_times": {"this_property": ["Our DFT code, r²SCAN single point with Bader charges (9 atoms, 882 k-points): 42 s on 4 vCPUs (AMD EPYC)."]}}